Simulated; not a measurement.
{"formula": "Sr2Pt4AgSn3", "space_group": "P-4m2", "property": "relaxed structure and formation energy", "method": {"name": "r²SCAN", "program": "our DFT code", "known_error": "On alloys and other crystals with few anions or none in our tests, it missed measured formation enthalpies by 0.05 eV per atom and volumes by 1.5% on average. Its competing phases and elements may have used any of our builds. Put on one zero, their energies agreed within 0.13 meV per atom in nine of ten, but about one magnetic run in fifty ended in another state."}, "notes": ["A learned potential took the relaxation's first steps, and DFT finished it. No distortion of lower symmetry was looked for, except any that an order of spins or orbitals brings, so the crystal may be unstable against one.", "The values with spin–orbit coupling rest on a further run, with no atom moved. All the others leave it out. In our tests on six compounds, our DFT code and VASP differed by 0.01 eV per atom on average in the coupling's effect on the formation energy.", "The hull is built from a list of measured and predicted phases of these elements, in the same method. Most of those were relaxed by a learned potential and then loosely by DFT, which in a few left the potential's cell as it was.", "In our tests the cohesive energies of 22 transition metals missed by 0.4 eV per atom on average, and a compound carries its elements' errors in proportion.", "The states at the Fermi level are averaged over about 0.1 eV.", "A label such as Pt1 counts that element's sites, in the structure's order.", "The formation energy is relative to fcc Sr (ferromagnetic in r²SCAN, unlike the real metal; the moments lower that metal by about 8 meV per Sr atom), fcc Pt, fcc Ag and grey Sn.", "Our list of phases has no other structure of this formula, so none was compared.", "r²SCAN puts grey tin, the reference for Sn, about 0.1 eV per atom too far below white tin, the metal (against the real difference in Mehl et al., arXiv:2010.07168). So a metal's formation energy can be about 0.1 eV too high for each Sn atom, as our fit to measured intermetallics also finds, with a wide scatter. That changes its energy above the hull only where elemental Sn is a competing phase."], "values": {"formation_energy_eV_per_atom": -0.748, "energy_above_hull_meV_per_atom": 41, "cohesive_energy_eV_per_atom": 4.64, "band_gap_eV": 0.0, "states_at_fermi_level_per_eV_per_atom": 0.44, "unenhanced_sommerfeld_coefficient_mJ_per_K2_per_mol_of_atoms": 1.05, "density_g_per_cm3": 10.34, "volume_Å3_per_atom": 22.79, "magnetic_order": "none", "formation_energy_with_spin_orbit_eV_per_atom": -0.714, "band_gap_with_spin_orbit_eV": 0.0, "states_at_fermi_level_with_spin_orbit_per_eV_per_atom": 0.46, "dimensions_of_bonding": 3, "is_polar": false, "nearest_neighbours_Å": {"Pt–Sn": 2.61, "Pt–Ag": 2.72, "Sr–Pt": 3.45}, "neighbours": {"Sr": "8 Pt (4 at 3.45 and 4 at 3.58 Å), 6 Sn (4 at 3.52 and 2 at 3.54 Å) and 2 Ag at 3.54 Å [1 more Sn at 4.12 Å]", "Pt1 and Pt2": "4 Sn at 2.66 Å, 4 Pt at 3.23 Å and 4 Sr at 3.58 Å", "Pt3": "3 Sn (1 at 2.61 and 2 at 2.72 Å), 2 Ag at 2.72 Å and 4 Sr at 3.45 Å", "Ag": "4 Pt at 2.72 Å, 4 Sn at 3.23 Å and 4 Sr at 3.54 Å [distorted cuboctahedron]", "Sn1": "4 Pt at 2.72 Å, 4 Ag at 3.23 Å and 4 Sr at 3.54 Å [distorted cuboctahedron]", "Sn2": "5 Pt (1 at 2.61 and 4 at 2.66 Å) and 4 Sr at 3.52 Å [1 more Sr at 4.12 Å]"}, "lowest_mixture_of_other_formulas": [{"formula": "SrPt2Sn2", "space_group": "P2_1/m", "share_of_atoms": 0.75, "formation_energy_eV_per_atom": -0.862, "structure_is_from": "OQMD"}, {"formula": "SrPt2", "space_group": "Fd-3m", "share_of_atoms": 0.15, "formation_energy_eV_per_atom": -0.946, "structure_is_from": "the Materials Project"}, {"formula": "Ag", "share_of_atoms": 0.1}], "energy_above_that_mixture_meV_per_atom": 41}, "structure": {"cell": {"a": 4.57, "c": 10.914}, "sites": [["Sr", "2g", 0, 0.5, 0.2522], ["Pt", "1a", 0, 0, 0], ["Pt", "1b", 0.5, 0.5, 0], ["Pt", "2g", 0, 0.5, 0.6358], ["Ag", "1c", 0.5, 0.5, 0.5], ["Sn", "1d", 0, 0, 0.5], ["Sn", "2g", 0, 0.5, 0.8749]], "relaxed_in": "r²SCAN", "before_relaxation": {"source": "a calculated one from the Alexandria database", "space_group": "P-4m2", "cell": {"a": 4.681, "c": 10.701}, "sites": [["Sr", "2g", 0, 0.5, 0.2508], ["Pt", "1a", 0, 0, 0], ["Pt", "1b", 0.5, 0.5, 0], ["Pt", "2g", 0, 0.5, 0.6338], ["Ag", "1c", 0.5, 0.5, 0.5], ["Sn", "1d", 0, 0, 0.5], ["Sn", "2g", 0, 0.5, 0.878]]}}, "notes_on_the_results": {"notes": ["No lower state came from starting with parallel spins."]}, "run_times": {"relaxation_and_ground_state": ["The learned potential PET-MAD, first guess at the structure, which DFT may not use (10 atoms): 13 s on 4 vCPUs (AMD EPYC).", "Our DFT code, r²SCAN single point, 5 runs (10 atoms): from 12 s (144 k-points, light settings) to 31 s (384 k-points) on 4 vCPUs (AMD EPYC), summing to 1.8 min.", "Our DFT code, r²SCAN relaxation (10 atoms, 192 k-points, 5 steps): 15 s on 16 vCPUs (AMD EPYC).", "Our DFT code, r²SCAN single point with band energies (10 atoms, 196 k-points, bands at 121 k-points): 17 s on 16 vCPUs (AMD EPYC).", "Our DFT code, r²SCAN single point with density of states (10 atoms, 147 k-points, 1,176-point k-mesh for the density of states): 17 s on 16 vCPUs (AMD EPYC).", "Our DFT code, r²SCAN+SOC single point with density of states (10 atoms, 147 k-points, 1,176-point k-mesh for the density of states): 58 s on 16 vCPUs (AMD EPYC).", "Together these used 36 vCPU-minutes."]}}